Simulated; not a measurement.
{"formula": "KSrAsO4", "space_group": "P2_12_12_1", "property": "relaxed structure and formation energy", "method": {"name": "r²SCAN", "program": "dft", "known_error": "On oxides and halides in our tests, it missed measured formation enthalpies by 0.07 eV per atom and volumes by 1% on average. Its competing phases and elements may have used any of our builds. Put on one zero, their energies agreed within 0.13 meV per atom in nine of ten, but about one magnetic run in fifty ended in another state."}, "notes": ["A learned potential took the relaxation's first steps, and DFT finished it. No distortion of lower symmetry was looked for, except any that an order of spins or orbitals brings, so the crystal may be unstable against one.", "The hull is built from a list of measured and predicted phases of these elements, in the same method. Most of those were relaxed by a learned potential and then loosely by DFT, which in a few left the potential's cell as it was.", "A label such as O1 counts that element's sites, in the structure's order.", "Our list of phases has no other structure of this formula, so none was compared.", "The gap in r²SCAN is typically 20 to 30% too narrow, by our tests."], "values": {"formation_energy_eV_per_atom": -2.311, "energy_above_hull_meV_per_atom": 0, "cohesive_energy_eV_per_atom": 4.72, "band_gap_eV": 4.87, "gap_is_direct": true, "least_direct_gap_eV": 4.87, "density_g_per_cm3": 4.12, "volume_Å3_per_atom": 15.3, "magnetic_order": "none", "dimensions_of_bonding": 3, "is_polar": false, "nearest_neighbours_Å": {"As–O": 1.69, "Sr–O": 2.5, "K–O": 2.58}, "neighbours": {"K": "10 O at 2.58 to 3.40 Å and 4 As at 3.26 to 3.44 Å [2 more O at 3.77 to 3.85 Å]", "Sr": "8 O at 2.50 to 2.75 Å", "As": "4 O (3 at 1.69 and 1 at 1.70 Å) and 1 K at 3.26 Å", "O1 and O4": "1 As at 1.69 to 1.70 Å, 2 Sr at 2.50 to 2.71 Å and 3 K at 2.86 to 3.10 Å", "O2": "1 As at 1.69 Å, 1 K at 2.58 Å and 2 Sr at 2.66 and 2.75 Å", "O3": "1 As at 1.69 Å, 2 Sr at 2.60 and 2.62 Å and 3 K (1 at 2.90, 1 at 2.92 and 1 at 3.40 Å)"}, "shortest_distances_of_other_pairs_Å": {"K–Sr": 3.76, "Sr–Sr": 3.86}, "lowest_mixture_of_other_formulas": [{"formula": "Sr3(AsO4)2", "space_group": "R-3m", "share_of_atoms": 0.619, "formation_energy_eV_per_atom": -2.519, "structure_is_from": "the Materials Project"}, {"formula": "K3AsO4", "space_group": "Pnma", "share_of_atoms": 0.381, "formation_energy_eV_per_atom": -1.88, "structure_is_by_analogy": true}], "energy_above_that_mixture_meV_per_atom": -36}, "structure": {"cell": {"a": 5.811, "b": 7.455, "c": 9.893}, "sites": [["K", "4a", 0.0135, 0.0892, 0.4211], ["Sr", "4a", 0.0192, 0.2493, 0.7989], ["As", "4a", 0.0162, 0.5261, 0.4166], ["O", "4a", 0.005, 0.4293, 0.5718], ["O", "4a", 0.0714, 0.7463, 0.4379], ["O", "4a", 0.233, 0.9863, 0.1669], ["O", "4a", 0.2411, 0.4437, 0.3272]], "relaxed_in": "r²SCAN", "before_relaxation": {"source": "a guess, made by putting other elements into another crystal's structure, and relaxing or resizing it with learned potentials", "space_group": "P2_12_12_1", "cell": {"a": 5.809, "b": 7.456, "c": 9.883}, "sites": [["K", "4a", 0.0143, 0.0882, 0.4208], ["Sr", "4a", 0.0197, 0.2491, 0.7994], ["As", "4a", 0.0169, 0.5252, 0.4163], ["O", "4a", 0.0063, 0.4273, 0.5714], ["O", "4a", 0.075, 0.7452, 0.4382], ["O", "4a", 0.2336, 0.9875, 0.1671], ["O", "4a", 0.2407, 0.4424, 0.3259]]}}, "notes_on_the_results": {"notes": ["Through its 8 O, Sr shares faces with 2 Sr, edges with 2 As, and corners with 2 Sr and 4 As. Through its 4 O, As shares edges with 2 Sr, and corners with 4 Sr. That count leaves out K.", "The formation energy is relative to bcc K, fcc Sr (ferromagnetic in r²SCAN, unlike the real metal; the moments lower that metal by about 8 meV per Sr atom), black As (not its usual form) and O₂ molecules.", "The relaxed crystal is itself among the listed phases, one built by analogy with a form of KSrVO₄.", "No moments survive from a start with parallel spins.", "The band gap is direct, at Γ. The valence bands are as high at a point near k = (0, 0.17, 0), to within 0.01 eV. Here k is in the reciprocal axes of the conventional cell."]}, "run_times": {"relaxation_and_ground_state": ["The learned potential PET-MAD, first guess at the structure, which DFT may not use (28 atoms): 15 s on 4 vCPUs (Intel Xeon).", "r²SCAN single point (28 atoms, 24 k-points, spin-polarised): 26 s on 4 vCPUs (Intel Xeon).", "r²SCAN single point (28 atoms, 90 k-points): 25 s on 16 vCPUs (Intel Xeon).", "r²SCAN relaxation (28 atoms, 24 k-points, 4 steps): 13 s on 16 vCPUs (Intel Xeon).", "r²SCAN single point with band energies (28 atoms, 24 k-points, bands at 58 k-points): 20 s on 16 vCPUs (Intel Xeon).", "r²SCAN single point with band energies (28 atoms, 24 k-points, bands at 11 k-points): 33 s on 4 vCPUs (Intel Xeon).", "Together these used 20 vCPU-minutes."]}}